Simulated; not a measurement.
{"formula": "CsGeSb", "space_group": "P3m1", "property": "band gap", "method": {"name": "HSE06, without phonons or spin–orbit coupling, but for the values that name the coupling", "program": "dft", "known_error": "In our tests on 27 semiconductors to which it gave under 1 eV, HSE06 missed the measured gap by 0.2 eV on average."}, "notes": ["HSE06's band edges were sought on its k-mesh, at points where the ground state's bands lie at or near their edges, and where its own levels pointed to a narrower gap. So a place that symmetry doesn't fix is usually taken from those bands, and is only rough.", "The change that spin–orbit coupling makes to the gap is from HSE06 made self-consistent with it.", "The gap with the coupling is the one to compare with measurement.", "In our tests on 16 gaps under 4 eV, HSE06 with the coupling was 0.2 eV narrower than measured on average, and it can be 1 eV narrower in an ionic crystal.", "Coordinates of k are in the reciprocal axes of the conventional cell.", "The remaining notes are on the crystal's structure and ground state.", "The ground state's two gaps alone don't show whether spin–orbit coupling has inverted the bands."], "caution": "Some of these results are doubtful; see the notes after them.", "values": {"band_gap_eV": 0.33, "gap_type": "indirect", "valence_top_at": "near k = (0.04, 0.03, 0.5)", "conduction_bottom_at": "A", "least_direct_gap_eV": 0.41, "least_direct_gap_at": "near k = (0.03, 0.01, 0.5)", "band_gap_with_spin_orbit_eV": 0.19, "least_direct_gap_with_spin_orbit_eV": 0.23}, "structure": {"cell": {"a": 4.25, "c": 6.779}, "sites": [["Cs", "1a", 0, 0, 0], ["Ge", "1b", "1/3", "2/3", 0.3833], ["Sb", "1c", "2/3", "1/3", 0.5683]], "relaxed_in": "r²SCAN+rVV10", "starting_structure": "a calculated one from the Alexandria database"}, "ground_state": {"method": "r²SCAN+rVV10", "program": "dft", "energy_above_hull_meV_per_atom": 75, "band_gap_eV": 0.25, "band_gap_with_spin_orbit_eV": 0.1, "magnetic_order": "none"}, "notes_on_the_results": {"notes": ["At their nearest, the two edges' k-points lie 0.10 Å⁻¹ apart.", "In so narrow a gap the coupling may have inverted the bands, which this calculation doesn't check."]}, "run_times": {"this_property": ["HSE06 single point with band energies, 5 runs (3 atoms, 196 k-points): from 25 s (bands at 5 k-points) to 35 s (bands at 21 k-points) on 16 vCPUs (Intel Xeon), summing to 2.5 min.", "HSE06+SOC single point with band energies, 6 runs (3 atoms, 196 k-points): from 91 s to 5.8 min (both of those: bands at 21 k-points) on 16 vCPUs, summing to 22 min.", "Together these used 6.6 vCPU-hours."]}}